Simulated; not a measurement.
{"material": "amorphous Hf₂Sc₂O₇ on 4H-SiC", "family": "amorphous insulators on GaN and silicon carbide", "design": {"channel": "4H-SiC", "host": "Sc", "guest": "Hf", "share": 0.5, "nitrogen": 0}, "what": "one cell of amorphous Hf₂Sc₂O₇", "formula": "Hf18Sc18O63", "method": "Quenched from the melt with the learned potential PET-MAD, which also gave the vibrations, and relaxed with its cell in r²SCAN (our DFT code). The gap with vibrations is from one snapshot, so its difference from the gap at rest is noisy. A gap is at Γ. It passes over one filled level for every 20 anions, and up to as many empty ones that are spread over fewer than ten atoms. The optical permittivity is from r²SCAN in VASP.", "check_against_measurements": {"summary": "Barriers for holes were compared with 18 photoemission values from three groups, mostly of simple oxides on GaN. A change of insulator within one group's values was 0.63 eV off, against 1.03 eV for predicting no change, but among the metal oxides alone it was hardly better than predicting no change. Barriers for electrons failed the same check (1.6 eV off, no better than no change), and oxynitrides, the interface's own dipole and the other properties are unchecked.", "properties": {"barrier for holes": {"bar": "missed, with an error in a change of 0.63 eV, where 0.5 was allowed and predicting no change gives 1.03", "least_change_taken_as_resolved": "0.65 eV"}}, "failed": {"barrier for electrons": "an error in a change of 1.63 eV, against a bar of 0.50 and 1.60 for predicting no change"}}, "known_limit": "Against 12 measured cases on GaN and SiC, ten of this method's conduction edges were within about 0.8 eV, as often high as low. MgO's was about 3 eV too low, and that of an oxide of Al and Ti 1.5 eV too high. So a change in the barrier for electrons between insulators was no better than predicting none.", "caveats": ["By our own rule, a cell is partly crystallised if its cations' strongest Bragg peak is over half a perfect crystal's. Glassy ones have 0.15 to 0.4 of it, and some lie between.", "The hybrid's gaps of these glasses can miss those of real films by about 2 eV either way. Silica's is 9.9 eV against a measured 8.9 (Afanas'ev and Stesmans, 2000), and MgO's barriers on GaN are 2.3 eV for holes and 0.1 for electrons, against a measured 1.2 and 2.8 (Supardan and colleagues, 2019)."], "quench_ps": 14.4, "partly_crystallised": false, "density_g_cm3": 6.555, "optical_permittivity_zz": 4.121, "gap_ev": {"r2scan": 4.456, "hse06": 5.566, "dielectric_dependent_pbe0": 6.257, "dielectric_dependent_pbe0_with_vibrations": 6.258}, "cations": {"Hf": {"anions_around": 6.389, "median_bond_angstrom": 2.103}, "Sc": {"anions_around": 6.056, "median_bond_angstrom": 2.122}}, "largest_force_left_ev_angstrom": 0.042, "structure_from_learned_potential": {"lattice_angstrom": [[10.862, 0.0, 0.0], [0.0, 10.862, 0.0], [0.0, 0.0, 10.862]], "sites_fractional": [["Hf", 0.0317, 0.6898, 0.2308], ["Hf", 0.6358, 0.3193, 0.3793], ["Hf", 0.7768, 0.5522, 0.2388], ["Sc", 0.8413, 0.5844, 0.9302], ["Sc", 0.1827, 0.2519, 0.2357], ["O", 0.3453, 0.1697, 0.1939], ["O", 0.9814, 0.5288, 0.8175], ["Hf", 0.1182, 0.5773, 0.9533], ["O", 0.858, 0.9121, 0.4378], ["O", 0.7367, 0.1368, 0.0738], ["O", 0.695, 0.9877, 0.8054], ["O", 0.4027, 0.9394, 0.2063], ["O", 0.1352, 0.3815, 0.8914], ["Hf", 0.8545, 0.2268, 0.1843], ["O", 0.4664, 0.3685, 0.0297], ["O", 0.9684, 0.5664, 0.0727], ["O", 0.1916, 0.9764, 0.5704], ["O", 0.7052, 0.5856, 0.8017], ["Sc", 0.583, 0.6666, 0.9571], ["O", 0.0664, 0.4934, 0.5696], ["Sc", 0.8032, 0.084, 0.4629], ["O", 0.5646, 0.3981, 0.5401], ["Hf", 0.7452, 0.7849, 0.7301], ["O", 0.1585, 0.0921, 0.3306], ["Sc", 0.2586, 0.8928, 0.747], ["O", 0.5157, 0.4342, 0.2944], ["Sc", 0.4912, 0.8169, 0.6002], ["Sc", 0.035, 0.3657, 0.7285], ["O", 0.6668, 0.8932, 0.5824], ["O", 0.1193, 0.7268, 0.8294], ["O", 0.2007, 0.2772, 0.6485], ["O", 0.2838, 0.5171, 0.004], ["O", 0.3215, 0.7659, 0.6239], ["O", 0.7694, 0.1377, 0.6419], ["O", 0.2496, 0.4219, 0.2453], ["Sc", 0.7148, 0.5114, 0.6228], ["Sc", 0.5013, 0.565, 0.4302], ["O", 0.099, 0.7488, 0.5553], ["O", 0.6661, 0.8965, 0.2694], ["O", 0.7139, 0.5922, 0.0639], ["Sc", 0.3987, 0.4908, 0.1548], ["O", 0.0287, 0.2255, 0.1214], ["O", 0.8602, 0.7056, 0.3031], ["O", 0.3426, 0.9017, 0.9219], ["Hf", 0.1643, 0.1549, 0.5116], ["Hf", 0.1771, 0.4862, 0.4095], ["Sc", 0.0816, 0.1489, 0.9438], ["O", 0.1021, 0.9852, 0.8279], ["Hf", 0.5907, 0.0814, 0.6527], ["O", 0.9092, 0.8939, 0.6873], ["O", 0.1797, 0.651, 0.3352], ["Hf", 0.0322, 0.8588, 0.9532], ["O", 0.8649, 0.7618, 0.884], ["O", 0.409, 0.7098, 0.3578], ["O", 0.9763, 0.5064, 0.309], ["O", 0.8577, 0.3964, 0.6313], ["O", 0.4932, 0.2189, 0.7122], ["Sc", 0.0436, 0.9886, 0.2294], ["Sc", 0.7349, 0.776, 0.4263], ["Sc", 0.2607, 0.799, 0.4475], ["O", 0.749, 0.4767, 0.4167], ["O", 0.377, 0.4378, 0.7603], ["O", 0.4971, 0.0847, 0.9955], ["O", 0.6219, 0.8427, 0.0377], ["O", 0.8342, 0.6747, 0.603], ["Hf", 0.0145, 0.9064, 0.5281], ["Sc", 0.0124, 0.6462, 0.6698], ["Hf", 0.515, 0.7893, 0.2217], ["O", 0.337, 0.4829, 0.4957], ["O", 0.096, 0.3088, 0.4053], ["O", 0.0859, 0.8561, 0.3435], ["O", 0.1364, 0.9957, 0.0678], ["O", 0.2629, 0.1813, 0.9532], ["O", 0.7345, 0.3675, 0.1884], ["O", 0.4488, 0.9675, 0.7126], ["O", 0.5756, 0.182, 0.2618], ["O", 0.5667, 0.7715, 0.7997], ["O", 0.4658, 0.6585, 0.0986], ["Hf", 0.7694, 0.9478, 0.1152], ["Hf", 0.391, 0.3356, 0.6118], ["Hf", 0.3259, 0.0312, 0.0574], ["Sc", 0.9215, 0.4, 0.4582], ["O", 0.1282, 0.7322, 0.0693], ["O", 0.6026, 0.1355, 0.4721], ["O", 0.3505, 0.1983, 0.4653], ["O", 0.8684, 0.0546, 0.2498], ["O", 0.4264, 0.9289, 0.4524], ["O", 0.9695, 0.2104, 0.8087], ["Hf", 0.4391, 0.0806, 0.3479], ["Hf", 0.3199, 0.3587, 0.9082], ["O", 0.984, 0.0994, 0.5384], ["Hf", 0.8747, 0.0552, 0.7721], ["O", 0.6329, 0.6577, 0.305], ["Sc", 0.5265, 0.9354, 0.8867], ["Sc", 0.5658, 0.2238, 0.0874], ["O", 0.8235, 0.2512, 0.376], ["O", 0.5996, 0.6625, 0.5552], ["O", 0.9328, 0.8522, 0.1285], ["O", 0.9016, 0.0075, 0.956]]}, "structure_after_r2scan": {"lattice_angstrom": [[11.0, -0.282, 0.116], [-0.282, 11.059, -0.082], [0.116, -0.082, 10.483]], "sites_fractional": [["Hf", 0.0511, 0.6742, 0.2605], ["Hf", 0.6393, 0.3289, 0.3571], ["Hf", 0.7726, 0.5593, 0.2184], ["Sc", 0.8245, 0.5804, 0.9229], ["Sc", 0.1643, 0.2401, 0.2542], ["O", 0.3064, 0.1432, 0.2174], ["O", 0.9662, 0.518, 0.8256], ["Hf", 0.1013, 0.565, 0.9662], ["O", 0.8862, 0.9274, 0.4156], ["O", 0.7365, 0.1444, 0.0459], ["O", 0.6784, 0.0221, 0.7969], ["O", 0.4081, 0.9415, 0.2154], ["O", 0.1224, 0.3861, 0.893], ["Hf", 0.8557, 0.2363, 0.156], ["O", 0.4466, 0.361, 0.0274], ["O", 0.9351, 0.5551, 0.0864], ["O", 0.2112, 0.9777, 0.5614], ["O", 0.6947, 0.5831, 0.7928], ["Sc", 0.5664, 0.67, 0.9516], ["O", 0.0823, 0.4953, 0.5919], ["Sc", 0.7693, 0.0651, 0.4024], ["O", 0.5749, 0.4047, 0.5286], ["Hf", 0.7458, 0.7721, 0.7144], ["O", 0.102, 0.0876, 0.364], ["Sc", 0.2679, 0.8902, 0.7515], ["O", 0.5315, 0.4557, 0.282], ["Sc", 0.4971, 0.8107, 0.5893], ["Sc", 0.023, 0.3627, 0.7351], ["O", 0.6769, 0.8831, 0.5682], ["O", 0.1125, 0.7086, 0.8432], ["O", 0.2233, 0.2783, 0.6812], ["O", 0.269, 0.5123, 0.0127], ["O", 0.3248, 0.7629, 0.6289], ["O", 0.7684, 0.117, 0.5907], ["O", 0.2567, 0.403, 0.2608], ["Sc", 0.7219, 0.5078, 0.6121], ["Sc", 0.5113, 0.5731, 0.4307], ["O", 0.0965, 0.7692, 0.5793], ["O", 0.6758, 0.9173, 0.2808], ["O", 0.6914, 0.5961, 0.0537], ["Sc", 0.3925, 0.4853, 0.154], ["O", 0.0323, 0.233, 0.1154], ["O", 0.8767, 0.6887, 0.3123], ["O", 0.3428, 0.8931, 0.9327], ["Hf", 0.1742, 0.1583, 0.5386], ["Hf", 0.1913, 0.4798, 0.4278], ["Sc", 0.0724, 0.1281, 0.9419], ["O", 0.1153, 0.965, 0.8324], ["Hf", 0.5807, 0.0734, 0.6244], ["O", 0.8936, 0.8992, 0.6836], ["O", 0.21, 0.6462, 0.3549], ["Hf", 0.0255, 0.8469, 0.9542], ["O", 0.8656, 0.7508, 0.8721], ["O", 0.4384, 0.7425, 0.3961], ["O", 0.0204, 0.5, 0.3279], ["O", 0.8583, 0.3911, 0.6257], ["O", 0.5068, 0.2149, 0.6959], ["Sc", 0.0182, 0.9678, 0.247], ["Sc", 0.7531, 0.7815, 0.4151], ["Sc", 0.2569, 0.8003, 0.459], ["O", 0.7654, 0.4753, 0.3991], ["O", 0.4022, 0.4352, 0.7733], ["O", 0.4825, 0.0901, 0.9968], ["O", 0.6183, 0.8487, 0.0391], ["O", 0.8455, 0.6662, 0.5971], ["Hf", 0.0223, 0.9239, 0.5408], ["Sc", 0.0149, 0.6423, 0.6787], ["Hf", 0.5234, 0.8029, 0.2267], ["O", 0.3559, 0.4849, 0.5043], ["O", 0.1003, 0.3045, 0.438], ["O", 0.0965, 0.8405, 0.3474], ["O", 0.1213, 0.9877, 0.0793], ["O", 0.2516, 0.175, 0.9558], ["O", 0.7385, 0.3729, 0.1643], ["O", 0.4483, 0.9607, 0.7163], ["O", 0.55, 0.2076, 0.2318], ["O", 0.5717, 0.778, 0.7961], ["O", 0.4593, 0.6643, 0.1116], ["Hf", 0.7739, 0.9575, 0.0848], ["Hf", 0.4083, 0.3386, 0.6156], ["Hf", 0.3134, 0.0288, 0.0617], ["Sc", 0.9253, 0.3879, 0.4496], ["O", 0.1112, 0.7196, 0.0849], ["O", 0.602, 0.157, 0.4424], ["O", 0.3484, 0.206, 0.4675], ["O", 0.8626, 0.0652, 0.2211], ["O", 0.4672, 0.9705, 0.4799], ["O", 0.9505, 0.2131, 0.8304], ["Hf", 0.44, 0.0929, 0.3445], ["Hf", 0.3007, 0.3549, 0.9039], ["O", 0.0117, 0.0991, 0.6164], ["Hf", 0.8574, 0.0702, 0.7466], ["O", 0.6448, 0.6754, 0.298], ["Sc", 0.5253, 0.9429, 0.8862], ["Sc", 0.5735, 0.236, 0.0515], ["O", 0.8208, 0.2498, 0.3518], ["O", 0.6158, 0.6597, 0.5614], ["O", 0.9103, 0.8519, 0.1221], ["O", 0.9013, 0.9967, 0.9376]]}, "run_times": ["r²SCAN and HSE06 on the channel's crystal in our DFT code (8 atoms): 8 s on 16 vCPUs (Intel Xeon).", "melt, quench and vibrations of the glass with PET-MAD, 6 runs (99 atoms): 1,914 to 2,050 s each on 4 vCPUs (AMD EPYC).", "r²SCAN relaxation of the glass in our DFT code, 6 runs (99 atoms): 105 to 473 s each on 16 vCPUs (AMD EPYC, Intel Xeon).", "levels of the glass in our DFT code, once with HSE06 and twice with dielectric-dependent PBE0, 6 runs (99 atoms): 345 to 867 s each on 16 vCPUs (AMD EPYC, Intel Xeon).", "melt and quench of the insulator on the channel with PET-MAD, 10 runs (279 atoms): 714 to 1,307 s each on 16 vCPUs (AMD EPYC, Intel Xeon).", "r²SCAN relaxation of the stack in our DFT code, 10 runs (375 atoms): 202 to 486 s each on 16 vCPUs (AMD EPYC)."]}